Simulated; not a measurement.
{"formula": "Hg2PBrCl", "space_group": "C2/m", "property": "point defect", "of": {"defect": "Se on Cl's site"}, "method": {"name": "r²SCAN+rVV10 supercell at one k-point, searched from several starting structures in PBEsol, corrected for its size, and set against HSE06's band edges", "program": "VASP 6.6.1, with our DFT code for the band edges and the permittivity, and pydefect 0.10.1 for the correction", "known_error": "Twenty-four acceptors' levels were 0.26 eV from measured ones on average, and mostly too deep; formation energies were 0.5 eV off for Schottky and Frenkel pairs, nearly all in halides, and a like calculation of neutral oxygen vacancies was 0.8 eV off."}, "notes": ["Charges from +3 to −1 were calculated, in a supercell of 50 atoms whose images lie 11.2 Å apart. There, at one mean-value k-point, away from Γ, VASP relaxed 17 defect structures with PBEsol, and then, with r²SCAN+rVV10, the best at each charge that the defect held. A relaxation stops, often at its first step in the second functional, once it is predicted to gain under 4 meV more in the first or 8 meV in the second, and that gain is counted. One that runs out of steps may have up to 50 meV left. The size correction (after Kumagai and Oba) uses a static permittivity of 17 to 27 by axis.", "Only the nearest neighbours are listed, so longer bonds may be left out.", "The remaining notes are on the crystal's structure and ground state.", "The gap in r²SCAN+rVV10 is typically 20 to 30% too narrow, by our tests."], "structure": {"cell": {"a": 8.857, "b": 8.064, "c": 7.735, "beta": 117.53}, "sites": [["Hg", "4e", 0.25, 0.25, 0], ["Hg", "4i", 0.2227, 0, 0.4266], ["P", "4i", 0.139, 0, 0.081], ["Br", "4h", 0, 0.2293, 0.5], ["Cl", "4i", 0.391, 0, 0.7826]], "relaxed_in": "r²SCAN+rVV10", "starting_structure": "a calculated one, made by putting other elements into a structure from the Materials Project or the Crystallography Open Database and relaxing it with the learned potential PET-OMat"}, "values": {"host_band_gap_eV": 2.13, "stable_charges": [3, 1, -1], "further_charges_may_be_stable": true, "transition_levels": [{"charges": "+3/+1", "above_valence_band_eV": 0.33, "below_conduction_band_eV": 1.8}, {"charges": "+1/-1", "above_valence_band_eV": 0.8, "below_conduction_band_eV": 1.33}], "formation_energy_with_fermi_level_at_valence_band_top_eV": {"+3": -0.15, "+2": 0.24, "+1": 0.51, "-1": 2.11}, "formation_energy_with_fermi_level_in_mid_gap_eV": 1.05, "growth_for_these_energies": {"chemical_potentials_from_elements_at_0_K_eV": {"Se": -0.4, "Cl": -1.22}, "in_equilibrium_with": ["solid Hg₇P₄Br₆ from the Materials Project", "solid Hg₂PCl₂ from the Materials Project", "solid HgBr from the Materials Project", "solid Hg₃Se₂Br₂ from the Materials Project"]}}, "ground_state": {"method": "r²SCAN+rVV10", "program": "our DFT code", "energy_above_hull_meV_per_atom": 0, "magnetic_order": "none"}, "notes_on_the_results": {"notes": ["Aligned by the mean electrostatic potential, HSE06's valence-band top lies 0.33 eV below r²SCAN+rVV10's, and its conduction-band bottom 0.25 eV above r²SCAN+rVV10's, whose gap is 1.55 eV with the supercell's settings. These values leave out spin–orbit coupling, which narrows the ground state's gap by 0.04 eV. Unless it is said below, a deep level stays put while those edges move, so its depth changes by that edge's shift.", "The level (+3/+1) takes more than one electron at once, but there the charge +2 lies 0.06 eV higher, so near that a negative U isn't shown. The level (+1/−1) takes more than one electron at once (negative U), and there the charge 0 lies 0.12 eV higher with its hole self-trapped (and its self-interaction taken out).", "At a charge of −1, it has 3 Hg at 2.50 to 3.00 Å and 1 Cl at 2.95 Å, where Cl had 1 Hg at 2.45 Å and 1 Cl at 3.01 Å. At a charge of +1, it has 1 Cl at 2.42 Å, 1 Hg at 2.60 Å and 1 Br at 2.67 Å, where Cl had 1 Hg at 2.45 Å, and lies 1.1 Å off the site, and one Cl atom has moved 1.2 Å towards the defect's site. At a charge of +3, it has 2 Br at 2.38 to 2.58 Å and 1 Cl at 2.43 Å, where Cl had 1 Hg at 2.45 Å (of which 1 Hg is now 2.94 Å away), and lies 1.1 Å off the site, and one Cl atom has moved 1.3 Å towards the defect's site.", "By these energies the crystal can't form from Br₂ and Cl₂ at 1000 K and 1 bar (−1.08 eV for Br and −1.20 eV for Cl), so the growth that needs the least of those gases is taken, whether or not it is the best.", "The following capture's numbers are only for information, and aren't settled, since one of its two states is never stable. At a charge of 0 the defect can capture an electron from the conduction-band bottom, which frees 1.45 eV. The atoms then move, by 11.3 amu^½ Å in mass-weighted distance, and give 0.66 eV to phonons, so the emission peaks at 0.78 eV. Of that relaxation, 0.17 eV is the correction for the cell's size, mostly for the ions' polarisation beyond it. The motion and its forces are only those within the cell. By the forces that set off that motion, the phonons' mean energy is 14 meV, and so the Huang–Rhys factor is 49. That makes the band 0.22 eV wide at half its height in the cold, and 0.44 eV at 300 K. The two states' parabolas cross 0.23 eV up, which is the classical barrier to capture without light. Any error in HSE06's gap passes into these energies. This capture is at the level (0/−1), 0.69 eV above the valence-band top and 1.45 eV below the conduction-band bottom. That isn't among the levels above, since the state at a charge of 0 misses being stable by 0.12 eV where it comes nearest. In that state the hole traps itself. 52% of its orbital is on one Se, with 20% on one Br nearby. The Se's 5 bonds to Hg, of 2.50 to 3.12 Å, change by between −0.11 and +0.63 Å. The Se moves 0.35 Å relative to those neighbours.", "With the Fermi level at the valence-band top, the formation energy is 1.43 eV at a charge of 0. By these runs that charge is never stable.", "With the Fermi level less than 0.05 eV above the valence-band top, or less than 0.02 eV below the conduction-band bottom, its energy is below zero, so it would form until it had pushed the Fermi level back."]}, "run_times": {"this_property": ["Our DFT code, r²SCAN single point, 2 runs (10 atoms): 13 s (45 k-points) and 25 s (175 k-points) on 4 vCPUs (Intel Xeon).", "Our DFT code, r²SCAN single point with band energies (10 atoms, 45 k-points, bands at 104 k-points): 10 s on 16 vCPUs (Intel Xeon).", "Our DFT code, r²SCAN single point with band energies, 3 runs (10 atoms): from 11 s (45 k-points, bands at 11 k-points) to 18 s (45 k-points, bands at 31 k-points) on 4 vCPUs (Intel Xeon), summing to 44 s.", "Our DFT code, HSE06 single point with band energies (10 atoms, 45 k-points, bands at 6 k-points): 82 s on 16 vCPUs (Intel Xeon).", "Our DFT code, r²SCAN DFPT Γ-point phonons, permittivity and Born charges with their ground state (10 atoms, 60 k-points, further k-points of its own for the field's response): 1.7 min on 16 vCPUs (Intel Xeon).", "Our DFT code, r²SCAN DFPT Γ-point phonons with their ground state (10 atoms, 245 k-points): 94 s on 16 vCPUs (Intel Xeon).", "pydefect, finite-size charge corrections, 42 runs: 2 to 5 s each on 4 vCPUs, summing to 95 s.", "Its runs, timed or not, include those on the perfect crystal, and any on an element, but not those behind its hull of competing phases."]}}